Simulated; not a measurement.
{"formula": "SrSn2Br6·5H2O", "space_group": "C2/c", "property": "band gap", "method": {"name": "HSE06, without phonons or spin–orbit coupling, but for the values that name the coupling", "program": "dft"}, "notes": ["The change that spin–orbit coupling makes to the gap is from HSE06 made self-consistent with it.", "If this is a halide perovskite, its gap with the coupling is far too narrow: in our tests by 0.5 eV with germanium, and in static cubic cells by 1.1 to 2.1 with tin and 1.5 with lead.", "Coordinates of k are in the reciprocal axes of the conventional cell."], "caution": "The crystal's structure or ground state is in some doubt; see the notes after the results.", "structure": {"cell": {"a": 14.972, "b": 12.216, "c": 9.267, "beta": 111.25}, "sites": [["Sr", "4e", 0, 0.017, 0.25], ["Sn", "8f", 0.1306, 0.39, 0.9599], ["O", "4e", 0, 0.2215, 0.25], ["O", "8f", 0.0709, 0.0877, 0.5512], ["O", "8f", 0.1766, 0.0807, 0.3184], ["H", "8f", 0.0515, 0.1642, 0.5468], ["H", "8f", 0.0543, 0.2702, 0.2678], ["H", "8f", 0.1405, 0.0926, 0.5851], ["H", "8f", 0.1943, 0.1566, 0.3126], ["H", "8f", 0.2183, 0.0395, 0.2793], ["Br", "8f", 0.0634, 0.3647, 0.5905], ["Br", "8f", 0.1409, 0.1656, 0.953], ["Br", "8f", 0.1924, 0.3673, 0.2866]], "relaxed_in": "r²SCAN+rVV10", "starting_structure": "a calculated one from the Materials Project"}, "values": {"band_gap_eV": 4.04, "gap_type": "indirect, but nearly direct", "valence_top_at": "zone-boundary point k = (1, 0, 0)", "conduction_bottom_at": "zone-boundary point k = (0.5, 0.5, −0.5)", "least_direct_gap_eV": 4.07, "least_direct_gap_at": "zone-boundary point k = (0.5, 0.5, −0.5)", "band_gap_with_spin_orbit_eV": 3.97, "least_direct_gap_with_spin_orbit_eV": 3.99}, "ground_state": {"method": "r²SCAN+rVV10", "program": "dft", "energy_above_hull_meV_per_atom": 8, "band_gap_eV": 3.54, "band_gap_with_spin_orbit_eV": 3.47, "magnetic_order": "none"}, "notes_on_the_results": {"notes": ["The remaining notes are on the crystal's structure and ground state.", "Started from a learned potential's guess instead, DFT relaxes the crystal into another form, with space group C2/c and 16.40 Å³ per atom, which is 8 meV per atom lower.", "The crystal lies 8 meV per atom above another structure of this formula, one from the Materials Project in space group C2/c too but with its atoms arranged differently."], "on_the_method": {"known_error": "In our tests on crystals other than halides to which it gave 4 to 6 eV, HSE06 missed 14 measured band gaps by 0.4 eV on average, nearly always too narrow, and 28 edges of absorption by as much, either way."}}, "run_times": {"this_property": ["HSE06 single point with band energies, 2 runs (48 atoms, 9 k-points): 37 s (bands at 2 k-points) and 51 s (bands at 6 k-points) on 16 vCPUs (AMD EPYC).", "HSE06+SOC single point with band energies (48 atoms, 9 k-points, bands at 2 k-points): 8.0 min on 8 vCPUs (Intel Xeon).", "Together these used 87 vCPU-minutes."]}}